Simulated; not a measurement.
{"formula": "YB12H12", "space_group": "C2/c", "property": "relaxed structure and formation energy", "method": {"name": "r²SCAN", "program": "dft", "known_error": "On layered and molecular crystals in our tests, it missed measured formation enthalpies by 0.09 eV per atom on average, and without dispersion forces made volumes 4% too large. Its competing phases and elements may have used any of our builds. Put on one zero, their energies agreed within 0.13 meV per atom in nine of ten, but about one magnetic run in fifty ended in another state."}, "notes": ["A learned potential took the relaxation's first steps, and DFT finished it. No distortion of lower symmetry was looked for, except any that an order of spins or orbitals brings, so the crystal may be unstable against one.", "The hull is built from a list of measured and predicted phases of these elements, in the same method. Most of those were relaxed by a learned potential and then loosely by DFT, which in a few left the potential's cell as it was.", "In our tests the cohesive energies of 22 transition metals missed by 0.4 eV per atom on average, and a compound carries its elements' errors in proportion.", "The formation energy leaves out zero-point energy, which matters with so much hydrogen.", "A label such as B1 counts that element's sites, in the structure's order.", "The formation energy is relative to hcp Y (ferromagnetic in r²SCAN, unlike the real metal; the moments lower that metal by about 40 meV per Y atom), α-rhombohedral B and H₂ molecules.", "Our list of phases has no other structure of this formula, so none was compared.", "r²SCAN can choose the wrong magnetic order, or give one to a crystal that really has none."], "caution": "Some of these results are doubtful; see the notes after them.", "structure": {"cell": {"a": 6.683, "b": 12.378, "c": 12.407, "beta": 91.78}, "sites": [["Y", "4e", 0, 0.1907, 0.25], ["B", "8f", 0.0429, 0.1408, 0.8867], ["B", "8f", 0.0874, 0.0258, 0.8051], ["B", "8f", 0.0889, 0.2567, 0.805], ["B", "8f", 0.1582, 0.2119, 0.6755], ["B", "8f", 0.1615, 0.0689, 0.6742], ["B", "8f", 0.2384, 0.1407, 0.7932], ["H", "8f", 0.0761, 0.1413, -0.0187], ["H", "8f", 0.0913, 0.3576, 0.1718], ["H", "8f", 0.1545, 0.0545, 0.3486], ["H", "8f", 0.1605, 0.3378, 0.8435], ["H", "8f", 0.2239, 0.4804, 0.3779], ["H", "8f", 0.2254, 0.2392, 0.3808]], "relaxed_in": "r²SCAN", "before_relaxation": {"source": "a guess, made by putting other elements into another crystal's structure, and relaxing or resizing it with learned potentials", "space_group": "C2/c", "cell": {"a": 6.743, "b": 12.238, "c": 10.61, "beta": 90.27}, "sites": [["Y", "4e", 0, 0.1715, 0.25], ["B", "8f", 0.0371, 0.1627, 0.9076], ["B", "8f", 0.0844, 0.0458, 0.8132], ["B", "8f", 0.0869, 0.2802, 0.8132], ["B", "8f", 0.1599, 0.2346, 0.6626], ["B", "8f", 0.1623, 0.0899, 0.6608], ["B", "8f", 0.2357, 0.1628, 0.7989], ["H", "8f", 0.0701, 0.1624, 0.0195], ["H", "8f", 0.0955, 0.3367, 0.1617], ["H", "8f", 0.1516, 0.0356, 0.3625], ["H", "8f", 0.1553, 0.3636, 0.8551], ["H", "8f", 0.2214, 0.4583, 0.402], ["H", "8f", 0.2259, 0.2134, 0.401]]}}, "values": {"formation_energy_eV_per_atom": -0.292, "energy_above_hull_meV_per_atom": 0, "cohesive_energy_eV_per_atom": 4.55, "band_gap_eV": 1.06, "gap_is_direct": false, "least_direct_gap_eV": 1.1, "density_g_per_cm3": 1.49, "volume_Å3_per_atom": 10.26, "magnetic_order": "antiferromagnetic", "kind_of_order_is_decided_in_this_method": true, "net_moment_μB_per_formula_unit": 0.0, "dimensions_of_bonding": 2, "is_polar": false, "nearest_neighbours_Å": {"B–H": 1.19, "Y–H": 2.26}, "neighbours": {"Y": "8 H at 2.26 to 2.60 Å", "B1, B2, B3, B4, B5 and B6": "1 H at 1.19 to 1.22 Å and 5 B at 1.75 to 1.79 Å", "H1 and H5": "1 B at 1.19 Å", "H2, H3 and H6": "1 B at 1.21 to 1.22 Å and 1 Y at 2.26 to 2.37 Å", "H4": "1 B at 1.20 Å and 1 Y at 2.60 Å"}, "shortest_distances_of_other_pairs_Å": {"Y–B": 2.72}, "lowest_mixture_of_other_formulas": [{"formula": "B14H16", "space_group": "C2/c", "share_of_atoms": 0.704, "formation_energy_eV_per_atom": -0.108, "structure_is_by_analogy": true}, {"formula": "YB4", "space_group": "P4/mbm", "share_of_atoms": 0.157, "formation_energy_eV_per_atom": -0.66, "structure_is_from": "the Materials Project"}, {"formula": "Y(BH4)3", "space_group": "Fm-3c", "share_of_atoms": 0.139, "formation_energy_eV_per_atom": -0.335, "structure_is_by_analogy": true}], "energy_above_that_mixture_meV_per_atom": -66}, "notes_on_the_results": {"notes": ["In a separate calculation of its elastic constants at 0 K, a strain lowered the structure's energy, so it came out mechanically unstable. These values are for it undistorted.", "The strongest bonds, judged by their lengths, form layers, and the shortest contact between those is H–H at 2.77 Å.", "The band gap is indirect, from a point near k = (0.58, 0.05, −0.01) to a point near k = (0.35, 0, −0.02). At their nearest, the two edges' k-points lie 0.22 Å⁻¹ apart. The least direct gap lies at a point near k = (0.45, 0, −0.13). Here k is in the reciprocal axes of the conventional cell.", "Where a spin is spread over several atoms, as here, the gap in r²SCAN was typically about half of HSE06's in our tests."]}, "run_times": {"relaxation_and_ground_state": ["The learned potential PET-MAD, first guess at the structure, which DFT may not use (50 atoms): 13 s on 4 vCPUs (Intel Xeon).", "r²SCAN single point, 22 runs: from 5 s (50 atoms, 24 k-points, light settings) to 31 s (100 atoms, 40 k-points, spin-polarised, light settings) on 16 vCPUs, summing to 5.8 min.", "r²SCAN relaxation, 4 runs (50 atoms, spin-polarised): from 30 s (75 k-points, 2 steps) to 72 s (75 k-points, 5 steps) on 16 vCPUs, summing to 3.2 min.", "r²SCAN single point with band energies, 3 runs (50 atoms, 75 k-points, spin-polarised): from 44 s (bands at 51 k-points) to 62 s (bands at 79 k-points) on 16 vCPUs (AMD EPYC), summing to 2.7 min.", "Together these used 3.1 vCPU-hours."]}}